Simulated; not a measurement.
{"formula": "FeSi", "space_group": "P2_13", "property": "the optical frequencies, with the atoms that move in each", "method": {"name": "lattice dynamics at Γ, starting from the crystal as relaxed in PBEsol", "program": "our DFT code", "run_in": "PBEsol", "as_run": ["Our DFT code calculated the vibrations at Γ by perturbation theory in PBEsol, for the relaxed crystal."], "in_general": "The harmonic frequencies at the zone centre of the primitive cell are calculated in the ground state's own method and magnetic order, for a metal or an insulator. They leave out the longitudinal shift, anharmonicity and the rest of the zone, so they can't show that a crystal is stable. Against 15 or more crystals' measurements, r²SCAN's and HSE06's highest frequency was typically 2 or 3% off, more if soft. Our DFT code gives the force constants, or VASP the forces on displaced atoms, from which our own scripts take them. The scripts impose the crystal's symmetry and the acoustic sum rule, and find the modes."}, "notes": ["Our DFT code calculated the vibrations at Γ by perturbation theory in PBEsol, for the relaxed crystal."], "values": {"lowest_optical_vibration_at_Γ_in_cm⁻¹": 214, "highest_vibration_at_Γ_without_the_longitudinal_shift_in_cm⁻¹": 479}, "structure": {"cell": {"a": 4.403}, "sites": [["Fe", "4a", 0.1131, 0.1131, 0.1131], ["Si", "4a", 0.409, 0.409, 0.409]], "relaxed_in": "PBEsol", "starting_structure": "a calculated one from the Materials Project"}, "notes_on_the_results": {"notes": ["Optical vibrations at Γ in cm⁻¹, each with the element that has the largest share of its kinetic energy: 214 (×2, 58% Fe), 236 (×3, 67% Fe), 249 (99% Fe), 308 (×3, 66% Fe), 351 (×3, 52% Si), 353 (×2, 58% Si), 376 (×3, 67% Si), 414 (99% Si), 479 (×3, 82% Si). In a polar crystal these are the transverse frequencies.", "Each element's frequency in cm⁻¹, if one of its atoms moved in every primitive cell, all in step, with the other atoms held, as a root mean square over sites and directions: Fe 284 and Si 358. The root mean square of all the frequencies at Γ, with the three acoustic ones as zero, is 323 cm⁻¹."]}, "run_times": {"this_calculation": ["Our DFT code, PBEsol DFPT Γ-point phonons with their ground state (8 atoms, 432 k-points): 17 s on 16 vCPUs (AMD EPYC)."]}}